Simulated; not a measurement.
{"formula": "Ag2InGaTe2Se2", "space_group": "C2", "property": "Seebeck coefficient against doping and temperature", "of": {"carriers": "electrons"}, "method": {"name": "Boltzmann equation at a constant relaxation time, on HSE06's bands with spin–orbit coupling, as our own script fitted them to its levels and r²SCAN's", "program": "The DFT code and BoltzTraP2 26.3.1", "known_error": "In our tests on 16 doped crystals with gaps under 1 eV in r²SCAN, it missed 66 measured coefficients by 20 μV/K in the median, and nine in ten by under 70."}, "notes": ["BoltzTraP2 interpolated the bands from 172 k-points that symmetry leaves distinct, and misses further points near the edges by about 2 meV.", "Each mass is that of one parabolic band with as many electrons and the same conductivity or Seebeck coefficient.", "The values without an axis are for grains of all orientations side by side. In so low a symmetry the axes are the conductivity's principal ones, which are found anew at each doping and temperature.", "While one sign of carrier conducts, the coefficient depends on how the relaxation time changes with energy, and not on its length. The second set of values has scattering in proportion to the density of states, which in doped crystals missed measurements by more, nearly always falling short, and sometimes had the wrong sign.", "The highest power factor is sought among the dopings of 10¹⁷ to 10²¹ per cm³ that give the coefficient the carriers' own sign, and leave the Fermi level within 0.5 eV of the gap.", "Doping only moves the Fermi level in the static crystal's bands, which is crude at 10²¹ per cm³. Phonon drag and polarons are left out, and whether the crystal can be so doped or so heated isn't calculated.", "The remaining notes are on the crystal's structure and ground state.", "r²SCAN+rVV10 puts Cu's and Ag's filled d levels too high, so such a compound's gap is typically 0.6 to 1.1 eV too narrow, and can close.", "With spin–orbit coupling a gap in r²SCAN+rVV10 is usually too narrow, so it needn't be nearer the real one than the gap without."], "caution": "Some of these results are doubtful; see the notes after them.", "values": {"net_doping_per_cm3": [1e+18, 1e+19, 1e+20, 1e+21], "seebeck_coefficient_microvolt_per_K": {"300 K": [-208, -69, null, null], "600 K": [-298, -129, -43, null], "900 K": [-356, -176, -67, null]}, "seebeck_coefficient_with_scattering_by_density_of_states_microvolt_per_K": {"300 K": [-156, -34, null, null], "600 K": [-238, -75, -1, null], "900 K": [-289, -111, -3, null]}, "seebeck_coefficient_by_axis_microvolt_per_K": {"best conducting": {"300 K": [-207, -69, null, null], "600 K": [-298, -128, -43, null], "900 K": [-356, -175, -67, null]}, "second": {"300 K": [-208, -69, null, null], "600 K": [-299, -129, -43, null], "900 K": [-357, -176, -67, null]}, "third": {"300 K": [-208, -70, null, null], "600 K": [-299, -129, -43, null], "900 K": [-357, -177, -68, null]}}, "conductivity_over_relaxation_time_1e18_per_ohm_m_s": {"300 K": [0.25, 2.2, null, null], "600 K": [0.23, 2.0, 12, null], "900 K": [0.2, 1.9, 12, null]}, "conductivity_over_relaxation_time_by_axis_1e18_per_ohm_m_s": {"best conducting": {"300 K": [0.26, 2.2, null, null], "600 K": [0.24, 2.1, 13, null], "900 K": [0.21, 1.9, 13, null]}, "second": {"300 K": [0.26, 2.2, null, null], "600 K": [0.23, 2.1, 13, null], "900 K": [0.21, 1.9, 12, null]}, "third": {"300 K": [0.23, 2.0, null, null], "600 K": [0.21, 1.9, 12, null], "900 K": [0.19, 1.7, 11, null]}}, "undoped_seebeck_coefficient_microvolt_per_K": {"600 K": -609, "900 K": -409}, "undoped_seebeck_coefficient_with_scattering_by_density_of_states_microvolt_per_K": {"600 K": -836, "900 K": -554}, "undoped_seebeck_coefficient_by_axis_microvolt_per_K": {"best conducting": {"600 K": -598, "900 K": -406}, "second": {"600 K": -620, "900 K": -418}, "third": {"600 K": -609, "900 K": -401}}, "undoped_conductivity_over_relaxation_time_1e18_per_ohm_m_s": {"600 K": 0.0002, "900 K": 0.0096}, "undoped_conductivity_over_relaxation_time_by_axis_1e18_per_ohm_m_s": {"best conducting": {"600 K": 0.00021, "900 K": 0.01}, "second": {"600 K": 0.0002, "900 K": 0.0098}, "third": {"600 K": 0.00018, "900 K": 0.0089}}, "undoped_carriers_of_each_sign_per_cm3": {"600 K": 730000000000000.0, "900 K": 4e+16}, "fermi_level_above_the_conduction_band_bottom_eV": {"300 K": [0.02, 0.15, null, null], "600 K": [-0.04, 0.13, 0.5, null], "900 K": [-0.12, 0.09, 0.48, null]}, "conductivity_mass_in_electron_masses": {"300 K": [0.11, 0.13, null, null], "600 K": [0.12, 0.14, 0.23, null], "900 K": [0.14, 0.15, 0.23, null]}, "seebeck_mass_in_electron_masses": {"300 K": [0.1, 0.11, null, null], "600 K": [0.11, 0.11, 0.16, null], "900 K": [0.11, 0.12, 0.16, null]}, "highest_power_factor_over_relaxation_time_1e10_W_per_m_K2_s": {"300 K": 1.2, "600 K": 3.3, "900 K": 6.0}, "doping_at_that_power_factor_per_cm3": {"300 K": 3e+18, "600 K": 9e+18, "900 K": 2e+19}, "seebeck_coefficient_at_that_power_factor_microvolt_per_K": {"300 K": -137, "600 K": -136, "900 K": -135}, "gap_of_these_bands_eV": 0.99}, "structure": {"cell": {"a": 8.83, "b": 11.851, "c": 6.151, "beta": 134.28}, "sites": [["Ag", "2a", 0, 0, 0], ["Ag", "2b", 0, 0.7795, 0.5], ["In", "2a", 0, 0.5123, 0], ["Ga", "2b", 0, 0.2735, 0.5], ["Te", "4c", 0.2356, 0.1477, 0.4864], ["Se", "4c", 0.225, 0.3864, 0.9617]], "relaxed_in": "r²SCAN+rVV10", "starting_structure": "a calculated one from the Materials Project"}, "ground_state": {"method": "r²SCAN+rVV10", "program": "dft", "energy_above_hull_meV_per_atom": 24, "magnetic_order": "none"}, "notes_on_the_results": {"notes": ["The bands are r²SCAN's, corrected by a fit to HSE06's own levels at 38 k-points. Near the edges the fit misses a point that is left out of it by about 4 meV, on average.", "The bands have a gap of 0.99 eV, against a gap of 0.54 eV in r²SCAN with spin–orbit coupling. HSE06 was made self-consistent on a thin k-mesh, which can widen a narrow gap by about 0.05 eV.", "Within 0.3 eV of their bottom, the conduction bands have minima at Γ (one valley).", "The undoped values hang on the gap, and the coefficient above all on the assumption that electrons and holes have the same relaxation time. At 600 and 900 K they hold only for a perfect crystal, since a real one's defects can outnumber so few carriers. At 600 K the coefficient can be tens of μV/K off, since the sums count no state over 18 kT from the Fermi level. At 300 K the gap is too wide for the sums to give them.", "A null Seebeck coefficient at one doping is where the Fermi level would lie over 0.5 eV beyond the gap, which wasn't calculated."]}, "run_times": {"this_property": ["r²SCAN single point, 2 runs (8 atoms): 18 s (45 k-points) and 33 s (180 k-points) on 4 vCPUs (Intel Xeon).", "r²SCAN single point with band energies (8 atoms, 96 k-points, bands at 171 k-points): 15 s on 16 vCPUs (AMD EPYC).", "r²SCAN single point with band energies (8 atoms, 96 k-points, bands at 5 k-points): 40 s on 4 vCPUs (Intel Xeon).", "r²SCAN+SOC single point with band energies, 6 runs (8 atoms, 75 k-points): from 21 s (bands at 4 k-points) to 59 s (bands at 85 k-points) on 16 vCPUs (AMD EPYC), summing to 3.9 min.", "Gaussian-process model of a hybrid's correction to the bands, 3 runs: 1 s each on 4 vCPUs (AMD EPYC), summing to 3 s.", "HSE06+SOC single point with band energies, 2 runs (8 atoms, 16 k-points, light settings): 4.7 min (bands at 12 k-points) and 5.7 min (bands at 18 k-points) on 16 vCPUs (AMD EPYC).", "BoltzTraP2, band interpolation and Boltzmann transport (8 atoms, 8 bands, 172 irreducible k-points): 16 s on 4 vCPUs (AMD EPYC).", "BoltzTraP2, band interpolation and search for valleys (8 atoms, 8 bands, 172 irreducible k-points): 14 s on 4 vCPUs (AMD EPYC).", "Together these used 4.0 vCPU-hours."]}}